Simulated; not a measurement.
{"formula": "BaMg3(CO3)4", "space_group": "R32", "property": "point defect", "of": {"defect": "Mg vacancy"}, "method": {"name": "HSE06 supercell at one k-point, with the atoms held where r²SCAN left them after a search in PBEsol, and corrected for its size", "program": "VASP 6.6.1, with our DFT code for the band gap and the permittivities, and pydefect 0.10.1 for the correction", "known_error": "This sort of defect wasn't checked systematically, but donors' levels deeper than 0.1 eV were 0.3 eV from measured ones on average, and anion vacancies' 0.5 eV; it binds localised holes less deeply than our study in r²SCAN, by up to 2 eV in the widest gaps."}, "notes": ["Charges from +2 to −2 were calculated, in a supercell of 80 atoms whose images lie 9.6 Å apart. There, at one mean-value k-point, away from Γ, VASP relaxed 34 defect structures with PBEsol, and then, with r²SCAN, the best at each charge that the defect held. A relaxation stops, often at its first step in the second functional, once it is predicted to gain under 4 meV more in the first or 8 meV in the second, and that gain is counted. One that runs out of steps may have up to 50 meV left. The size correction (after Kumagai and Oba) uses a static permittivity of 8 to 20 by axis.", "Each charge's spin was chosen at a k-point that splits degenerate levels, and in PBEsol unless another came close there, so a higher one may be the true one. Only the nearest neighbours are listed, so longer bonds may be left out.", "The remaining notes are on the crystal's structure and ground state.", "The gap in r²SCAN is typically 20 to 30% too narrow, by our tests."], "caution": "Some of these results are doubtful; see the notes after them.", "values": {"host_band_gap_eV": 6.81, "stable_charges": null, "transition_levels": [{"charges": "+2/0", "above_valence_band_eV": null, "below_conduction_band_eV": null}, {"charges": "0/-1", "above_valence_band_eV": null, "below_conduction_band_eV": null}, {"charges": "-1/-2", "above_valence_band_eV": 1.35, "below_conduction_band_eV": 5.47}]}, "structure": {"cell": {"a": 9.638, "c": 8.128}, "sites": [["Ba", "3a", 0, 0, 0], ["Mg", "9d", 0.5488, 0, 0], ["C", "3b", 0, 0, 0.5], ["C", "9e", 0.4496, 0, 0.5], ["O", "9e", 0.5854, 0, 0.5], ["O", "9e", 0.8659, 0, 0.5], ["O", "18f", 0.0121, 0.2164, 0.2007]], "relaxed_in": "r²SCAN", "starting_structure": "a calculated one from the Alexandria database"}, "ground_state": {"method": "r²SCAN", "program": "our DFT code", "energy_above_hull_meV_per_atom": 36, "magnetic_order": "none"}, "notes_on_the_results": {"notes": ["VASP then ran HSE06 on four of the defect's structures and on the perfect cell, with the atoms held. Those are the states that were stable in r²SCAN or might become so, and the hybrid hasn't tested any other charge. The valence-band top is the perfect cell's highest level, moved by r²SCAN's step from its k-point to the true top, and the gap of 6.8 eV is HSE06's by our DFT code.", "The study in r²SCAN has these doubts. At a charge of 0 the second hole comes out 1.96 eV less deep than the first, but from plain r²SCAN, which tends to spread such carriers. So that charge may well lie lower, and its energy and levels aren't settled. With the Fermi level at the conduction-band bottom, Ba on Mg's site and a distant vacancy of Ba together cost 1.1 eV less, so there this vacancy may turn into such a pair. By this method a hole also traps itself in the perfect crystal, by 1.21 eV, so no more than the rest of its depth binds it to the defect. The hybrid ran only on its structures, so a level beside a charge of 0 isn't settled here either.", "As the Fermi level rises through the gap, the defect's charge seems to go from +2 to 0, then −1, then −2. (+2/0) isn't settled: at a charge of +1, its electron might trap itself in so polar a crystal, and no distortion that would trap it was calculated. Whatever that state's energy, the charges +2 and 0 cross 0.25 eV above the valence-band top and 6.57 eV below the conduction-band bottom. The charge of 0 may not be stable at all, since the state at a charge of +1 may lie lower. (0/−1) isn't settled, and came out 0.80 eV above the valence-band top and 6.01 eV below the conduction-band bottom. (−1/−2) lies 1.35 eV above the valence-band top and 5.47 eV below the conduction-band bottom.", "Counting from the valence-band top, the study from r²SCAN's energies, in the same gap, has (0/−1) unsettled at 0.56 eV; (−1/−2) at 2.51 eV. That study's energy at a charge of −1 isn't plain r²SCAN's, whose self-interaction tends to spread a carrier. The trapped hole's energy is taken from its orbital, as calculated in the same structure without that carrier. Not all of that study's levels are settled.", "At a charge of −2, its 6 nearest O (at first 2.02 to 2.15 Å away) move by 0.1 to 0.4 Å outwards. At a charge of −1, with one unpaired electron and 84% of the atoms' spin on two O, its 6 nearest O (at first 2.02 to 2.15 Å away) move by up to 0.5 Å outwards. At a charge of 0, with two unpaired electrons and 56% of the atoms' spin on four O, its 6 nearest O (at first 2.02 to 2.15 Å away) move by up to 0.3 Å outwards. At a charge of +2, one O atom nearby moves 2.6 Å, into the empty site, and then has 2 O at 1.40 to 1.52 Å.", "At a charge of +2, HSE06 leaves a force of 1.3 eV/Å, net of any in the perfect cell, on an atom, so that state might gain up to some tenths of an eV by relaxing. With self-interaction taken out, the study in r²SCAN traps a hole 2.51 eV from the valence-band top, at a charge of −1. Methods can differ by half an eV or more on such a carrier, even on one structure.", "At a charge of +2 at least one starting structure didn't settle, or rearranged the whole cell, and is left out. At a charge of 0 or above, the vacancy's holes can bond the anions around it in many ways. So further starting structures brought those anions together, or moved one towards the empty site. The most promising new structures, if any, were also relaxed in r²SCAN, and count where it finds them clearly lower. A still lower one isn't ruled out.", "HSE06 often makes so wide a gap too narrow, by a few tenths of an eV or, in the widest, by over 2 eV, so levels may lie further from one edge or both than is given, and one just inside the true gap may be missed."]}, "run_times": {"this_property": ["Our DFT code, r²SCAN single point (20 atoms, 54 k-points): 11 s on 4 vCPUs (AMD EPYC).", "Our DFT code, HSE06 single point with band energies (20 atoms, 3×3×3 k-mesh, bands at 4 k-points): 45 s on 16 vCPUs (AMD EPYC).", "Our DFT code, r²SCAN single point with band energies (20 atoms, 100 k-points, bands at 4 k-points): 13 s on 4 vCPUs (AMD EPYC).", "Our DFT code, r²SCAN DFPT Γ-point phonons, permittivity and Born charges with their ground state (20 atoms, 54 k-points, further k-points of its own for the field's response): 33 s on 16 vCPUs (AMD EPYC).", "pydefect, finite-size charge corrections, 34 runs: 2 to 5 s each on 4 vCPUs, summing to 92 s.", "Its runs, timed or not, include those on the perfect crystal, and the semilocal search for the defect's structures."]}}